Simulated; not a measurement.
{"formula": "AgInAl4Te8", "space_group": "C2", "property": "electronic permittivity and Born charges", "method": {"name": "HSE06 perturbation theory, with the ions held, on the structure from r²SCAN+rVV10", "program": "dft", "known_error": "In our tests of HSE06 on 19 crystals without moments, the electronic permittivity was typically 2% from the measured one, and at worst 35% too low."}, "notes": ["The indices and the reflectance, at normal incidence, hold well below the gap and above the vibrations, and the polarisability is by Clausius and Mossotti's relation. A single permittivity is a mean over directions, and the single index and the reflectance follow from the mean electronic permittivity. The principal indices are listed lowest first, and the birefringence is their spread.", "Tensors have x along a and y in the plane of a and b, and a Born tensor is that of the atom at its site's listed position, with a row for each direction of the field. An element's sites are numbered in the structure's order.", "The structure's stability wasn't tested in HSE06.", "The values leave out spin–orbit coupling.", "The remaining notes are on the crystal's structure and ground state.", "r²SCAN+rVV10 puts Cu's and Ag's filled d levels too high, so such a compound's gap is typically 0.6 to 1.1 eV too narrow, and can close.", "With spin–orbit coupling a gap in r²SCAN+rVV10 is usually too narrow, so it needn't be nearer the real one than the gap without."], "caution": "Some of these results are doubtful; see the notes after them.", "structure": {"cell": {"a": 8.695, "b": 11.82, "c": 8.694, "beta": 90.23}, "sites": [["Ag", "2a", 0, 0, 0], ["In", "2b", 0, 0.5066, 0.5], ["Al", "2a", 0, 0.5156, 0], ["Al", "2b", 0, 0.9905, 0.5], ["Al", "4c", 0.2397, 0.7537, 0.2458], ["Te", "4c", 0.007, 0.3678, 0.2355], ["Te", "4c", 0.0167, 0.8642, 0.7416], ["Te", "4c", 0.2315, 0.1399, 0.4889], ["Te", "4c", 0.2447, 0.6399, 0.9903]], "relaxed_in": "r²SCAN+rVV10", "starting_structure": "a calculated one from the Materials Project"}, "values": {"electronic_permittivity": 7.49, "refractive_index": 2.74, "principal_refractive_indices": [2.729, 2.736, 2.747], "birefringence": 0.018, "reflectance_below_the_gap": 0.216, "electronic_polarisability_Å3_per_formula_unit": 72.9, "electronic_permittivity_tensor": [[7.54, 0, 0], [0, 7.48, 0], [0, 0, 7.45]], "born_charges_e": [{"site": "Ag", "mean": 0.98, "tensor": [[1.03, 0, 0.01], [0, 0.89, 0], [-0.06, 0, 1.03]]}, {"site": "In", "mean": 2.76, "tensor": [[2.92, 0, 0.39], [0, 2.45, 0], [-0.35, 0, 2.91]]}, {"site": "Al1", "mean": 2.5, "tensor": [[2.4, 0, -0.49], [0, 2.51, 0], [0.51, 0, 2.59]]}, {"site": "Al2", "mean": 2.43, "tensor": [[2.52, 0, -0.52], [0, 2.46, 0], [0.48, 0, 2.32]]}, {"site": "Al3", "mean": 2.43, "tensor": [[2.29, 0.13, 0.06], [0.05, 2.72, -0.19], [-0.05, 0.18, 2.28]]}, {"site": "Te1", "mean": -1.75, "tensor": [[-1.2, -0.65, 0.06], [-0.72, -1.75, 0.15], [-0.03, 0.17, -2.3]]}, {"site": "Te2", "mean": -1.61, "tensor": [[-1.43, -0.46, 0.35], [-0.55, -1.67, 0.12], [0.19, 0.3, -1.74]]}, {"site": "Te3", "mean": -1.72, "tensor": [[-2.2, 0.02, -0.12], [0.09, -1.73, -0.78], [-0.13, -0.64, -1.24]]}, {"site": "Te4", "mean": -1.68, "tensor": [[-1.9, -0.49, -0.05], [-0.37, -1.71, -0.49], [-0.27, -0.47, -1.43]]}]}, "ground_state": {"method": "r²SCAN+rVV10", "program": "dft", "energy_above_hull_meV_per_atom": 0, "magnetic_order": "none"}, "notes_on_the_results": {"notes": ["Those differ slightly, which adds to the error of any difference between the runs, and can by itself fail a check.", "The field's first k-mesh was too coarse, so HSE06's response is from a finer one.", "Where the gap without exact exchange is narrow or closed, as it is here, HSE06's electronic permittivity can be far off."]}, "run_times": {"this_property": ["HSE06 single point (14 atoms, 16 k-points): 31 s on 16 vCPUs (Intel Xeon).", "HSE06 DFPT permittivity and Born charges with their ground state (14 atoms, 16 k-points): 12 min on 32 vCPUs (Intel Xeon).", "r²SCAN DFPT permittivity and Born charges with their ground state (14 atoms, 16 k-points): 1.8 min on 16 vCPUs (Intel Xeon).", "r²SCAN DFPT permittivity and Born charges with their ground state (14 atoms, 63 k-points, 84-point k-mesh for the density and further k-points of its own for the field's response): 14 min on 4 vCPUs (Intel Xeon).", "HSE06 DFPT permittivity and Born charges with their ground state (14 atoms, 64 k-points, further k-points of its own for the field's response): 11 min on 32 vCPUs (AMD EPYC).", "Together these used 14 vCPU-hours."]}}